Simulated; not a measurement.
{"formula": "NaLiSe", "space_group": "Pnma", "property": "electronic permittivity and Born charges", "method": {"name": "HSE06 perturbation theory, with the ions held, on the structure from r²SCAN", "program": "dft", "known_error": "In our tests of HSE06 on 19 crystals without moments, the electronic permittivity was typically 2% from the measured one, and at worst 35% too low."}, "notes": ["The indices and the reflectance, at normal incidence, hold well below the gap and above the vibrations, and the polarisability is by Clausius and Mossotti's relation. A single permittivity is a mean over directions, and the single index and the reflectance follow from the mean electronic permittivity. The principal indices are listed lowest first, and the birefringence is their spread.", "Tensors have x along a and y in the plane of a and b, and a Born tensor is that of the atom at its site's listed position, with a row for each direction of the field.", "The structure's stability wasn't tested in HSE06.", "The remaining notes are on the crystal's structure and ground state.", "The gap in r²SCAN is typically 20 to 30% too narrow, by our tests."], "caution": "Some of these results are doubtful; see the notes after them.", "values": {"electronic_permittivity": 4.16, "refractive_index": 2.04, "principal_refractive_indices": [2.032, 2.044, 2.045], "birefringence": 0.013, "reflectance_below_the_gap": 0.117, "electronic_polarisability_Å3_per_formula_unit": 7.16, "electronic_permittivity_tensor": [[4.18, 0, 0], [0, 4.13, 0], [0, 0, 4.18]], "born_charges_e": [{"site": "Na", "mean": 1.14, "tensor": [[1.16, 0, 0], [0, 1.15, 0], [0.04, 0, 1.1]]}, {"site": "Li", "mean": 0.94, "tensor": [[0.9, 0, 0.07], [0, 0.94, 0], [0.03, 0, 0.98]]}, {"site": "Se", "mean": -2.08, "tensor": [[-2.06, 0, -0.12], [0, -2.09, 0], [-0.17, 0, -2.09]]}]}, "structure": {"cell": {"a": 7.143, "b": 4.241, "c": 7.718}, "sites": [["Na", "4c", 0.0149, 0.25, 0.1833], ["Li", "4c", 0.1428, 0.25, 0.5715], ["Se", "4c", 0.2777, 0.25, 0.8926]], "relaxed_in": "r²SCAN", "starting_structure": "a calculated one from the Materials Project"}, "ground_state": {"method": "r²SCAN", "program": "dft", "energy_above_hull_meV_per_atom": 0, "magnetic_order": "none"}, "notes_on_the_results": {"notes": ["Those differ slightly, which adds to the error of any difference between the runs, and can by itself fail a check.", "The field's k-mesh was a little too coarse. So HSE06's response is corrected by two thirds of the change that r²SCAN shows from that mesh to a converged one, since HSE06's electronic permittivity changed by about that share in our tests. Uncorrected, the mean electronic permittivity is 4.06."]}, "run_times": {"this_property": ["HSE06 single point (12 atoms, 12 k-points): 8 s on 16 vCPUs (AMD EPYC).", "HSE06 DFPT permittivity and Born charges with their ground state (12 atoms, 12 k-points): 5.0 min on 16 vCPUs (AMD EPYC).", "r²SCAN DFPT permittivity and Born charges with their ground state (12 atoms, 12 k-points): 33 s on 4 vCPUs (AMD EPYC).", "r²SCAN DFPT permittivity and Born charges with their ground state (12 atoms, 54 k-points, further k-points of its own for the field's response): 20 s on 16 vCPUs (AMD EPYC).", "Together these used 90 vCPU-minutes."]}}